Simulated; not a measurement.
{"formula": "Cu2ZnO3", "space_group": "Pmmn", "property": "lattice thermal conductivity", "of": {"temperature_K": 300}, "method": {"name": "the phonons' Boltzmann equation with three-phonon, four-phonon and isotope scattering but none by spins, and wave-like tunnelling between branches, on forces from r²SCAN", "program": "The DFT code, phono3py 4.13 and FourPhonon 1.3, with our own scripts for the force constants", "known_error": "In our test of r²SCAN near 300 K on 44 crystals that are bonded in three dimensions, it lay typically 13% above single crystals' measured values and 50% above polycrystals', and one in ten was off by a factor of 2. None of those was a metal or a magnet, or held hydrogen."}, "notes": ["The crystal is taken as perfectly ordered, and any mixing of its elements on one kind of site, as in a solid solution, would usually lower the conductivity, and greatly if their masses differ widely.", "The conductivity is a mean over directions, for the perfect lattice as it is at 0 K, whether or not that survives to this temperature.", "The force constants were fitted to the forces in 58 randomly displaced supercells, with Born charges found by perturbation theory with PBEsol+U, on the crystal as relaxed in that, with a U of 7 eV on Cu.", "The strongest bonds set the cubic forces' share, which says little of a loosely held atom.", "The carriers' medians are weighted by the heat that each mode carries, and that of the free path needn't be the product of the other two. These medians follow whichever modes still carry the heat, so more scattering can raise them.", "The carriers' speed along a direction is only its part that way, and the figures that name no direction are of the mean.", "Branches are counted from the lowest at each wavevector.", "The phonons' mesh has 715 wavevectors, and a listed mode's share of the heat is that of all its equivalent wavevectors together. The modes nearest Γ also stand for the longer waves that the mesh misses, so their shares, and those of the lowest frequencies, depend on the mesh. The four-phonon rates are sampled at random, so the lifetime and share of a mode that is scattered mostly that way can be far off.", "Tunnelling between branches is in the conductivity, and is left out of the shares of the heat and of the medians.", "The grains' walls are taken to scatter every phonon. The values by axis within one grain have the bulk crystal's tunnelling.", "An element's sites are numbered in the order in which the structure lists them.", "The heat capacity and the diffusivity too are the vibrations' alone.", "Wavevectors q are in the reciprocal axes of the conventional cell.", "The remaining notes are on the crystal's structure and ground state.", "r²SCAN can choose the wrong magnetic order, or give one to a crystal that really has none."], "caution": "The crystal's structure or ground state is in some doubt; see the notes after the results.", "structure": {"origin_choice": 2, "cell": {"a": 3.912, "b": 9.52, "c": 3.298}, "sites": [["Cu", "4e", 0.25, 0.5858, 0.1786], ["Zn", "2a", 0.25, 0.25, 0.3239], ["O", "2b", 0.25, 0.75, 0.5166], ["O", "4e", 0.25, 0.0916, 0.8876]], "relaxed_in": "r²SCAN", "starting_structure": "a calculated one from the Open Quantum Materials Database"}, "values": {"conductivity_W_per_m_K": 11, "conductivity_by_axis_W_per_m_K": {"a": 14, "b": 12, "c": 6.6}, "isotopically_pure_conductivity_W_per_m_K": 11, "conductivity_in_100_nm_grains_W_per_m_K": 6.8, "conductivity_by_axis_within_one_100_nm_grain_W_per_m_K": {"a": 11, "b": 6.3, "c": 3.4}, "frequency_below_which_heat_is_carried_in_100_nm_grains_cm-1": {"50%": 102, "90%": 275}, "percent_of_heat_by_the_lowest_three_branches_in_100_nm_grains": 39, "lattice_thermal_diffusivity_mm2_per_s": 3.3, "isochoric_heat_capacity_MJ_per_m3_K": 3.32, "heat_carriers": {"median_free_path_nm": 30, "median_speed_km_per_s": 2.7, "median_lifetime_ps": 12, "percent_of_heat_capacity_that_carries_half_the_heat": 1.1}, "heat_carriers_along_the_best_direction": {"median_speed_km_per_s": 2.4, "median_lifetime_ps": 4.2, "percent_of_heat_capacity_that_carries_half_the_heat": 2.4}, "heat_carriers_along_the_worst_direction": {"median_speed_km_per_s": 2.1, "median_lifetime_ps": 45, "percent_of_heat_capacity_that_carries_half_the_heat": 0.15}, "frequency_below_which_heat_is_carried_cm-1": {"50%": 66, "90%": 235}, "percent_of_heat_by_frequency_cm-1": {"0 to 50": 38, "50 to 100": 28, "100 to 150": 12, "150 to 200": 7, "200 to 250": 6, "250 to 300": 2, "300 to 350": 1, "over 350": 4}, "percent_of_heat_by_branch": {"1": 12, "2": 32, "3": 15, "4": 7, "5": 4, "6": 3, "7 to 36": 27}, "modes_that_carry_the_most_heat": [{"branch": 2, "at": "q = (0, 1/5, 0)", "equivalent_wavevectors": 2, "frequency_cm-1": 26, "speed_km_per_s": 3.6, "lifetime_ps": 310, "percent_of_heat": 6.1}, {"branch": 2, "at": "q = (0, 1/5, 1/13)", "equivalent_wavevectors": 4, "frequency_cm-1": 33, "speed_km_per_s": 3.2, "lifetime_ps": 150, "percent_of_heat": 4.3}, {"branch": 2, "at": "q = (0, 0, 1/13)", "equivalent_wavevectors": 2, "frequency_cm-1": 21, "speed_km_per_s": 2.7, "lifetime_ps": 340, "percent_of_heat": 4.2}, {"branch": 2, "at": "q = (1/11, 0, 0)", "equivalent_wavevectors": 2, "frequency_cm-1": 27, "speed_km_per_s": 3.3, "lifetime_ps": 170, "percent_of_heat": 3.2}, {"branch": 3, "at": "q = (0, 1/5, 0)", "equivalent_wavevectors": 2, "frequency_cm-1": 33, "speed_km_per_s": 4.0, "lifetime_ps": 92, "percent_of_heat": 2.2}, {"branch": 1, "at": "q = (1/11, 0, 0)", "equivalent_wavevectors": 2, "frequency_cm-1": 22, "speed_km_per_s": 2.9, "lifetime_ps": 150, "percent_of_heat": 2.2}, {"branch": 2, "at": "q = (1/11, 1/5, 1/13)", "equivalent_wavevectors": 8, "frequency_cm-1": 35, "speed_km_per_s": 2.8, "lifetime_ps": 45, "percent_of_heat": 1.8}, {"branch": 3, "at": "q = (0, 2/5, 1/13)", "equivalent_wavevectors": 4, "frequency_cm-1": 54, "speed_km_per_s": 3.3, "lifetime_ps": 71, "percent_of_heat": 1.7}], "heat_capacity_weighted_anharmonic_linewidth_percent_of_frequency": 2.1, "cubic_forces_at_classical_thermal_displacements_percent_of_harmonic": 21, "four_phonon_percent_of_heat_carrying_phonons_scattering": 18, "tunnelling_percent_of_conductivity": 3}, "ground_state": {"method": "r²SCAN", "program": "dft", "energy_above_hull_meV_per_atom": 65, "magnetic_order": "antiferromagnetic"}, "notes_on_the_results": {"notes": ["The forces are those of the antiferromagnetic state that was calculated, at 0 K. Its spins then have less symmetry than the crystal, so the fit averages the force constants over their domains, and misses the harmonic forces by 0.8%. Heat that the spins carry is left out, and so is their scattering of phonons. That scattering would lower the lattice's part, above all where the spins are disordered. In our test at 300 K, MnF₂, MnO and MnTe, and NiO and Fe₂O₃ with a U, came out at 0.7 to 1.4 times their measured conductivities, but Cr₂O₃ at 3.4 times.", "The conductivity would be 26% higher without four-phonon scattering, and 1% lower in the relaxation-time approximation.", "Our own correction for the longest sound waves, which phono3py's mesh samples poorly, gives 13% of the conductivity.", "Tunnelling isn't calculated again for the mean values without four-phonon scattering, with one isotope of each element and in grains, but is held at 0.36 W/(m K).", "By the fitted force constants, the lowest optical mode at Γ is 75 cm⁻¹, moving the atoms mostly along c, with 57% of its kinetic energy on Zn and 33% on Cu; and the lowest mode of the waves that double the cell, at q = (0, 1/2, 0), is 34 cm⁻¹, moving the atoms mostly along c, with 51% of its kinetic energy on Cu, 29% on Zn and 20% on O (13% on O2). Under 40 cm⁻¹ the fit can be off by tens of cm⁻¹, and can hide a weak instability.", "A separate calculation of its harmonic spectrum, by frozen waves, found no imaginary mode at its own wavevectors.", "The remaining notes are on the crystal's structure and ground state.", "Without a U, the gap in r²SCAN of a compound with moments on an open d shell can be several times too narrow."]}, "run_times": {"this_property": ["Drawing of randomly displaced supercells: 3 s on 4 vCPUs (AMD EPYC).", "r²SCAN single point, 62 runs (spin-polarised): from 30 s (72 atoms, 2×2×2 k-mesh) to 3.4 min (120 atoms, 18 k-points) on 16 vCPUs (AMD EPYC), summing to 86 min.", "PBEsol+U single point, 4 runs (24 atoms, spin-polarised): from 12 s (18 k-points, light settings) to 24 s (48 k-points) on 4 vCPUs (AMD EPYC), summing to 71 s.", "PBEsol+U single point (24 atoms, 144 k-points, spin-polarised): 18 s on 16 vCPUs (AMD EPYC).", "PBEsol+U search for the lowest filling of the orbitals, 2 runs (24 atoms, 15 k-points, spin-polarised, light settings): 10 to 26 s each on 4 vCPUs (AMD EPYC).", "PBEsol+U relaxation (24 atoms, 48 k-points, spin-polarised, 6 steps): 16 s on 16 vCPUs (AMD EPYC).", "PBEsol+U single point with band energies, 3 runs (24 atoms, 144 k-points, spin-polarised): from 19 s (bands at 26 k-points) to 33 s (bands at 93 k-points) on 16 vCPUs (AMD EPYC), summing to 76 s.", "PBEsol+U DFPT permittivity and Born charges with their ground state (24 atoms, 60 k-points, 432-point k-mesh for the field's response in a reduced basis, spin-polarised): 7.4 min on 32 vCPUs (AMD EPYC).", "phono3py and FourPhonon, phonon Boltzmann transport with three-phonon scattering and randomly sampled four-phonon processes, after a fit of force constants to given forces (12 atoms, 715 three-phonon q-points): 3.2 min on 16 vCPUs (Intel Xeon).", "Together these used 28 vCPU-hours."]}}